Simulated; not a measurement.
{"formula": "KCrO2", "space_group": "R-3m", "property": "surface energy and band edges", "of": {"face": "(0 0 0 1)", "termination": "half a plane of K, with O at 1.96 Å beneath it as cut"}, "method": {"name": "r²SCAN+U (U = 1 eV on Cr) on a slab", "program": "dft"}, "notes": ["The cut leaves half of one plane on each side, and a face that ends in a whole plane can have very different values.", "The cut breaks 37.1 K–O (2.63 to 2.64 Å) bonds per nm², for the two new faces together.", "With a U, the d or f electrons at a face may have several states, and no other was sought.", "The slab is bare and stoichiometric. A learned potential (PET-OMat) chose its cut and starting positions, from which r²SCAN+U relaxed it, with its middle held.", "The remaining notes are on the crystal's structure and ground state.", "In our tests on oxides, the gap in r²SCAN with a U missed measured ones by 0.5 eV on average, and was about as often too wide as too narrow.", "r²SCAN+U can choose the wrong magnetic order, or give one to a crystal that really has none."], "caution": "Some of these results are doubtful; see the notes after them.", "values": {"surface_energy_J_per_m2": null, "ionisation_energy_eV": null, "electron_affinity_eV": null}, "structure": {"cell": {"a": 3.055, "c": 17.85}, "sites": [["K", "3a", 0, 0, 0], ["Cr", "3b", 0, 0, 0.5], ["O", "6c", 0, 0, 0.2236]], "relaxed_in": "r²SCAN+U (U = 1 eV on Cr)", "starting_structure": "a measured one from the Crystallography Open Database", "slab": {"atoms": 48, "thickness_A": 17.9, "surface_cell": {"a": 3.06, "b": 10.57, "gamma": 90.0}}}, "ground_state": {"method": "r²SCAN+U", "program": "dft", "energy_above_hull_meV_per_atom": 0, "magnetic_order": "antiferromagnetic"}, "notes_on_the_results": {"notes": ["Those differ slightly, which adds to the error of any difference between the runs, and can by itself fail a check.", "The slab, or the cell that it's set against, may not have kept the crystal's state of spins and orbitals, since the slab has under a quarter of that cell's gap. So its figures are unreliable, and none is given as a value.", "The remaining notes are on the crystal's structure and ground state.", "The lowest calculated mixture of competing phases rests on the fitted energy of Cr, with which that metal's compounds are usually off by 0.1 eV for each of its atoms, and seldom by over 0.3. Alloys and other metal-rich compounds of Cr are left out in r²SCAN+U, and one of them might lower the mixture."], "on_the_method": {"known_error": "None applies, since it gives no value."}}, "run_times": {"this_property": ["The learned potential PET-OMat, first guess at the structure, which DFT may not use (16 atoms): 9 s on 4 vCPUs (AMD EPYC).", "The learned potential PET-OMat, screening and relaxations of candidate slabs, 4 runs: from 37 s (at most 96 atoms, 1 face) to 5.3 min (at most 96 atoms, 8 faces) on 16 vCPUs (AMD EPYC), summing to 10 min.", "r²SCAN+U relaxation in a fixed cell, 4 runs (spin-polarised, cell with vacuum): from 25 s (32 atoms, 9 k-points, 6 steps) to 2.3 min (128 atoms, 6 k-points, 4 steps) on 16 vCPUs (AMD EPYC), summing to 5.2 min.", "r²SCAN+U single point, 7 runs (spin-polarised): from 14 s (32 atoms, 48 k-points) to 1.8 min (128 atoms, 6 k-points, cell with vacuum) on 16 vCPUs (AMD EPYC), summing to 6.3 min.", "r²SCAN+U single point, 2 runs (spin-polarised): 15 s (16 atoms, 66 k-points) and 30 s (32 atoms, 4 k-points, cell with vacuum) on 4 vCPUs (AMD EPYC).", "r²SCAN+U single point with band energies, 2 runs (spin-polarised, cell with vacuum): 2.3 min (64 atoms, 16 k-points, bands at 20 k-points) and 4.5 min (128 atoms, 6 k-points, bands at 17 k-points) on 16 vCPUs (AMD EPYC).", "r²SCAN+U single point with band energies, 2 runs (16 atoms, bands at 1 k-point, spin-polarised): 10 s (36 k-points) and 10 s (40 k-points) on 4 vCPUs (AMD EPYC).", "HSE06 single point with band energies (16 atoms, 36 k-points, bands at 5 k-points, spin-polarised): 40 s on 16 vCPUs (AMD EPYC).", "HSE06 single point, 2 runs (4 k-points, spin-polarised, cell with vacuum): 55 s (32 atoms) and 5.7 min (80 atoms) on 16 vCPUs (AMD EPYC).", "r²SCAN+U relaxation in a fixed cell, with its SCF unconverged (32 atoms, 12 k-points, spin-polarised, cell with vacuum): 5.2 min on 16 vCPUs (AMD EPYC).", "r²SCAN+U relaxation in a fixed cell, 3 runs (spin-polarised, cell with vacuum): from 7.4 min (32 atoms, 48 k-points, 3 steps) to 25 min (48 atoms, 48 k-points, 3 steps) on 16 vCPUs (AMD EPYC), summing to 43 min.", "r²SCAN+U single point (32 atoms, 108 k-points, spin-polarised, cell with vacuum): 9.3 min on 16 vCPUs (AMD EPYC).", "r²SCAN+U single point (48 atoms, 108 k-points, spin-polarised, cell with vacuum): 14 min on 32 vCPUs (AMD EPYC).", "r²SCAN+U single point with band energies (48 atoms, 108 k-points, bands at 23 k-points, spin-polarised, cell with vacuum): 19 min on 32 vCPUs (AMD EPYC).", "Together these used 42 vCPU-hours.", "These runs were for 3 cuts of its faces together."]}}